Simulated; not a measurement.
{"formula": "La2Y3Sn4", "space_group": "P2_1/c", "property": "plasma frequency and Fermi velocity", "method": {"name": "r²SCAN", "program": "The DFT code and BoltzTraP2 26.3.1", "known_error": "In our tests on 28 metals, its plasma frequencies missed the measured ones by 13% in the median and were mostly too high, most of all in the magnets Fe and FeSn, at 1.7 and 2.6 times the measured."}, "notes": ["BoltzTraP2 interpolated the bands from 125 irreducible k-points. The sums over the Fermi surface are at 300 K, without spin–orbit coupling. The plasma frequency is Drude's, unscreened. All electrons are taken to have one mean free path λ, which isn't calculated. Correlations that make electrons heavier are left out."], "structure": {"cell": {"a": 8.456, "b": 8.399, "c": 8.186, "beta": 111.02}, "sites": [["La", "4e", 0.3064, 0.1795, 0.4384], ["Y", "2a", 0, 0, 0], ["Y", "4e", 0.2541, 0.6631, 0.261], ["Sn", "4e", 0.006, 0.1345, 0.6355], ["Sn", "4e", 0.414, 0.5413, 0.6613]], "relaxed_in": "r²SCAN", "starting_structure": "a calculated one from the Alexandria database"}, "values": {"plasma_frequency_eV": 1.68, "rms_fermi_velocity_1e5_m_per_s": 2.51, "resistivity_times_mean_free_path_1e-16_ohm_m2": 46.5, "lowest_plasma_frequency_eV": 1.17, "highest_plasma_frequency_eV": 2.04, "resistivity_times_mean_free_path_along_best_axis_1e-16_ohm_m2": 32.5, "resistivity_times_mean_free_path_along_worst_axis_1e-16_ohm_m2": 79.5}, "ground_state": {"method": "r²SCAN", "program": "dft", "energy_above_hull_meV_per_atom": 0, "magnetic_order": "none"}, "notes_on_the_results": {"notes": ["The plasma frequency is 2.04 eV along b, 1.72 at 15° from [10−1] and 1.17 at 13° from [101], with a root mean square of 1.68. On their own k-mesh, these sums have 0.52 states per eV and atom at the Fermi level.", "The resistivity times λ is 32.5 × 10⁻¹⁶ Ω m² along b, 47.1 at 8° from [10−1] and 79.5 at 6° from [101], with a harmonic mean of 46.5."]}, "run_times": {"this_property": ["r²SCAN single point with band energies, 3 runs (18 atoms, 90 k-points): from 24 s (bands at 48 k-points) to 82 s (bands at 320 k-points) on 16 vCPUs (AMD EPYC), summing to 2.4 min.", "BoltzTraP2, band interpolation and Boltzmann transport, 2 runs (18 atoms, 8 bands): 2 s (48 irreducible k-points) and 2 s (125 irreducible k-points) on 4 vCPUs (Intel Xeon).", "Together these used 39 vCPU-minutes."]}}